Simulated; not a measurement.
{"what": "The passage of one Cs atom through monolayer 1H-WSe₂ with one W vacancy.", "series": ["Metals through monolayer 1H-WSe₂ with one W vacancy (the metal changes)", "Cs through openings in monolayer 1H-WSe₂ (the opening changes)", "Cs through sheets with one metal vacancy (the sheet changes)"], "method": "Plane-wave PAW DFT in our DFT code, with a smooth cutoff about 450 eV, Gaussian smearing of 0.01 eV, a dipole correction and a search for lower electronic states at each minimum and top. Structures, and every value that names no other method, are from r²SCAN+rVV10 on Γ alone, at its own lattice constant. The values of HSE06+rVV10, rev-vdW-DF2, RPBE are single points at those structures, and not their own minima or saddles. HSE06's rVV10 has our DFT code's own fitted damping. RPBE has no dispersion. Each value under energies includes the change that r²SCAN+rVV10 gave on a Γ-centred 3×3 k-mesh. The periodic cell is neutral, with one guest, and the sheet free-standing, with no substrate, metal film or field. Energies are static, with no zero-point or thermal terms, and with collinear spin and no spin–orbit coupling.", "search": "The learned potential PET-MAD-S 1.6 proposed the structures: it dropped the atom on up to ten spots of each face (or of one, where they're alike) and put it at 16 random places in the sheet, all within 2.5 Å of the defect's middle, and relaxed 7 ways through, of which 1 had its minima relaxed in DFT. The minima and tops given here were then relaxed in r²SCAN+rVV10, with every atom free and the cell fixed, the tops by a climbing elastic band. The atom was also dropped into the widest channel in r²SCAN+rVV10 itself. The path is the lowest over all those hops, which may be joined through copies by symmetry. Hops that looked far lower than the highest weren't climbed. No path was tried on which the atom stays behind in place of one of the sheet's, so a lower route may exist.", "lab_check": "The barriers are unchecked, as we found no measured one for a metal's passage through a known opening. Against related measurements, mostly on supported sheets or bulk crystals, r²SCAN+rVV10 missed two of our marks. Taking a top under the free atom's energy plus 0.3 eV as passable, it gave 4 of 5 reported outcomes (3 of them inferred with DFT's help), but not the only one that was blocked, Au at bilayer silica. For K on graphene it gave a binding 46% (0.46 eV) stronger, and a height just over 7% lower, than those on graphite, against marks of 25% and 7%. It met our marks on 6 bond lengths in graphene's holes (1.2% off on average; 4 are EXAFS fits of N-doped carbon powders) and on adatoms' sites and magnetism (5 of 6 right, but not Co's site).", "known_errors": "The search can miss a lower path or minimum. A second one, with other random starts and twice the effort, moved 5 of 58 random cases' barriers by over 0.1 eV: one down by 0.4 eV (53%), and four up by 8 to 14%. Another learned potential led DFT to a barrier over 0.1 eV lower in 2 of 27 (by 4 to 5%), and to such a deeper minimum in 1 of 28 (by 7% of its binding). Cells about twice as large moved 10 barriers by 0.05 eV on average (1.5% of their mean, but 45% of the smallest), and their binding energies by up to 7%, though the cases that depend most on the k-mesh weren't among them. In 4 cases VASP, on the same structures, differed by up to 0.02 eV in the barrier (at most 8%) and up to 0.13 eV in the binding energy (29% of that one).", "definitions": "A minimum counts if the guest has pulled none of the sheet's atoms from its place and lies within 3.3 Å of the defect's axis, or else only where no other was found. A landing is the lowest such one that an atom dropped from that side relaxed into, which can lie within the sheet, or at which the proposed paths stopped at over 2.2 Å from the middle on that side, if the way from there has the same top. A barrier is the path's top over that landing, so it leaves out the energy to get away again afterwards. The binding energy is the free atom's and the empty sheet's, less that of the deepest minimum that counts, which needn't lie on the path. A height is over the sheet's middle plane, as that lies about the atom. The solid metal is bcc Cs.", "empty_sheet": {"cell": "W26Se54", "unstrained_lattice_constant_A": 3.299, "faces_are_alike": false, "widest_straight_channel_radius_to_the_nuclei_A": 1.87, "cell_moment_muB": {"r²SCAN+rVV10": 0.0, "HSE06+rVV10": 0.0, "rev-vdW-DF2": 0.0, "RPBE": 0.0}, "highest_filled_and_lowest_empty_level_from_the_upper_vacuum_eV": {"r²SCAN+rVV10": [-5.15, -4.73], "HSE06+rVV10": [-5.41, -4.64]}, "about": "This is the lowest form that was found from starts near the plain cut. One whose atoms have hopped to other sites could be lower.", "largest_move_as_the_opening_relaxed_A": 0.28}, "free_atom_moment_muB": {"r²SCAN+rVV10": 1.0, "HSE06+rVV10": 1.0, "rev-vdW-DF2": 1.0, "RPBE": 1.0}, "energies": {"barrier_from_above_eV": {"r²SCAN+rVV10": 5.08, "HSE06+rVV10": 4.51, "rev-vdW-DF2": 4.82, "RPBE": 5.42}, "barrier_from_below_eV": {"r²SCAN+rVV10": 5.08, "HSE06+rVV10": 4.51, "rev-vdW-DF2": 4.82, "RPBE": 5.42}, "binding_energy_eV": {"r²SCAN+rVV10": 3.15, "HSE06+rVV10": 3.23, "rev-vdW-DF2": 2.74, "RPBE": 2.3}, "top_over_the_free_atom_eV": {"r²SCAN+rVV10": 1.93, "HSE06+rVV10": 1.28, "rev-vdW-DF2": 2.08, "RPBE": 3.12}, "deepest_minimum_over_the_solid_metal_eV": {"r²SCAN+rVV10": -2.37}, "top_over_the_solid_metal_eV": {"r²SCAN+rVV10": 2.71}, "deepest_minimum_over_an_adatom_on_the_perfect_sheet_eV": {"r²SCAN+rVV10": -1.69, "HSE06+rVV10": -1.81, "rev-vdW-DF2": -1.62, "RPBE": -1.68}, "top_over_an_adatom_on_the_perfect_sheet_eV": {"r²SCAN+rVV10": 3.4, "HSE06+rVV10": 2.7, "rev-vdW-DF2": 3.2, "RPBE": 3.75}}, "agreement": {"barrier_from_above": "The 4 functionals span 0.91 eV (18% of r²SCAN+rVV10's value), and agree on the sign.", "binding_energy": "The 4 functionals span 0.93 eV (30% of r²SCAN+rVV10's value), and agree on the sign.", "top_over_the_free_atom": "The 4 functionals span 1.84 eV (95% of r²SCAN+rVV10's value), and agree on the sign."}, "rates": {"about": "log₁₀ of the passages a second of an atom at the upper landing, by Arrhenius's law with an assumed, and not calculated, attempt frequency of 10¹³ per second. It leaves out getting away on the far side, and the atom's leaving by easier ways.", "at_100_C": {"r²SCAN+rVV10": -55.6, "HSE06+rVV10": -47.9, "rev-vdW-DF2": -52.1, "RPBE": -60.2, "spread_in_decades": 12.3}, "at_400_C": {"r²SCAN+rVV10": -25.0, "HSE06+rVV10": -20.8, "rev-vdW-DF2": -23.1, "RPBE": -27.6, "spread_in_decades": 6.8}}, "landing_from_above": {"height_A": 4.46, "nearest_neighbours_A": {"Se": [3.44, 3.45, 3.49]}, "guest_hirshfeld_moment_muB": 0.0, "guest_bader_charge_e": 0.88, "largest_move_of_a_sheet_atom_A": 0.34, "cell_moment_muB": {"r²SCAN+rVV10": 1.0, "HSE06+rVV10": 1.0, "rev-vdW-DF2": 1.0, "RPBE": 1.0}, "highest_filled_and_lowest_empty_level_from_the_upper_vacuum_eV": {"r²SCAN+rVV10": [-3.97, -3.62], "HSE06+rVV10": [-4.22, -3.53]}}, "landing_from_below": {"height_A": -4.46, "nearest_neighbours_A": {"Se": [3.45, 3.45, 3.49]}, "guest_hirshfeld_moment_muB": 0.0, "guest_bader_charge_e": 0.88, "largest_move_of_a_sheet_atom_A": 0.49, "cell_moment_muB": {"r²SCAN+rVV10": 1.0, "HSE06+rVV10": 1.0, "rev-vdW-DF2": 1.0, "RPBE": 1.0}, "highest_filled_and_lowest_empty_level_from_the_upper_vacuum_eV": {"r²SCAN+rVV10": [-5.01, -4.66], "HSE06+rVV10": [-5.25, -4.56]}}, "top_of_the_path": {"height_A": -0.0, "nearest_neighbours_A": {"Se": [3.0, 3.01, 3.01, 3.01, 3.02, 3.02], "W": [3.46, 3.46, 3.51, 3.51, 3.6, 3.6]}, "guest_hirshfeld_moment_muB": 0.04, "guest_bader_charge_e": 0.59, "largest_move_of_a_sheet_atom_A": 0.7, "cell_moment_muB": {"r²SCAN+rVV10": 1.0, "HSE06+rVV10": 1.0, "rev-vdW-DF2": 1.0, "RPBE": 1.0}, "highest_filled_and_lowest_empty_level_from_the_upper_vacuum_eV": {"r²SCAN+rVV10": [-4.97, -4.75], "HSE06+rVV10": [-5.21, -4.66]}, "energy_of_bending_the_sheet_alone_eV": 2.52}, "path": {"about": "From above to below, in r²SCAN+rVV10, without the finer mesh. Energies count from the landing from above, and the images' include the smearing's entropy.", "steps": [{"minimum_eV": 0.0, "height_A": 4.46, "nearest_neighbours_A": {"Se": [3.44, 3.45, 3.49]}}, {"hop": "climbed", "top_eV": 5.09, "images_height_A": [4.46, 3.74, 2.02, 0.92, -0.0, -0.92, -2.01, -3.73, -4.46], "images_eV": [0.0, 1.05, 4.57, 4.7, 5.09, 4.7, 4.57, 1.06, 0.0], "images_cell_moment_muB": [1.0, 1.0, 1.0, 1.0, 1.0, 1.0, 1.0, 1.0, 1.0]}, {"minimum_eV": 0.0, "height_A": -4.46, "nearest_neighbours_A": {"Se": [3.45, 3.45, 3.49]}}], "crosses_this_far_from_the_axis_A": 0.1}, "structures": {"about": "Cartesian positions in Å, from r²SCAN+rVV10, of the guest and of 24 of the sheet's atoms about its way.", "cell": [[14.846, 8.572, 0.0], [-14.846, 8.572, 0.0], [0.0, 0.0, 17.0]], "empty": ["W 3.34 -0.06 0.00", "Se 4.99 -0.98 1.66", "Se 5.00 -0.96 -1.69", "Se -3.28 1.87 1.69", "Se -3.23 1.89 -1.60", "Se 1.62 -0.92 1.52", "Se 1.77 -1.02 -1.77", "W -1.61 2.90 0.11", "Se 0.00 2.09 1.87", "Se 0.00 1.78 -1.42", "Se -1.64 4.77 -1.61", "W 1.61 2.90 0.11", "Se 3.28 1.87 1.69", "Se 3.23 1.90 -1.60", "Se 1.64 4.77 -1.61", "W -1.73 -2.85 -0.11", "Se 0.00 -3.72 1.54", "Se 0.00 -3.79 -1.74", "W 1.73 -2.85 -0.12", "Se 3.31 -3.81 1.62", "Se -3.31 -3.81 1.62", "W -3.34 -0.06 0.00", "Se -1.63 -0.92 1.52", "Se -1.76 -1.02 -1.76"], "landing_from_above": ["Cs 0.16 -0.10 4.48", "W 3.36 -0.07 -0.11", "Se 4.97 -0.98 1.61", "Se 5.04 -0.98 -1.74", "Se -3.31 1.91 1.74", "Se -3.26 1.88 -1.57", "Se 1.61 -0.93 1.41", "Se 1.84 -1.06 -1.85", "W -1.66 2.90 0.11", "Se 0.00 2.07 1.80", "Se 0.01 1.82 -1.45", "Se -1.65 4.76 -1.62", "W 1.59 2.93 0.03", "Se 3.26 1.84 1.60", "Se 3.24 1.90 -1.67", "Se 1.64 4.80 -1.66", "W -1.75 -2.85 0.01", "Se 0.03 -3.73 1.59", "Se -0.03 -3.75 -1.68", "W 1.75 -2.87 -0.11", "Se 3.33 -3.82 1.61", "Se -3.34 -3.85 1.69", "W -3.34 -0.02 0.10", "Se -1.79 -1.02 1.78", "Se -1.59 -0.93 -1.48"], "landing_from_below": ["Cs 0.16 -0.09 -4.48", "W 3.36 -0.08 0.11", "Se 5.04 -0.98 1.74", "Se 4.97 -0.98 -1.61", "Se -3.26 1.88 1.57", "Se -3.31 1.91 -1.74", "Se 1.84 -1.06 1.85", "Se 1.61 -0.93 -1.41", "W -1.66 2.90 -0.11", "Se 0.01 1.83 1.46", "Se 0.00 2.06 -1.79", "Se -1.66 4.84 -1.71", "W 1.59 2.93 -0.02", "Se 3.24 1.90 1.67", "Se 3.25 1.84 -1.59", "Se 1.66 4.82 -1.69", "W -1.74 -2.85 -0.02", "Se -0.03 -3.76 1.68", "Se 0.03 -3.74 -1.59", "W 1.75 -2.87 0.11", "Se 3.37 -3.88 1.74", "Se -3.34 -3.82 1.66", "W -3.34 -0.02 -0.10", "Se -1.58 -0.92 1.47", "Se -1.79 -1.03 -1.79"], "top_of_the_path": ["Cs 0.07 -0.04 0.00", "W 3.54 -0.17 -0.01", "Se 5.15 -1.04 1.69", "Se 5.16 -1.04 -1.69", "Se -3.23 1.87 1.62", "Se -3.23 1.86 -1.62", "Se 2.16 -1.25 1.82", "Se 2.16 -1.24 -1.82", "W -1.67 3.11 0.00", "Se -0.02 2.39 1.76", "Se -0.02 2.39 -1.77", "Se -1.68 4.96 -1.70", "W 1.61 3.12 -0.01", "Se 3.17 1.82 1.59", "Se 3.18 1.83 -1.61", "Se 1.66 4.96 -1.70", "W -1.89 -2.95 0.01", "Se 0.01 -3.67 1.61", "Se 0.01 -3.66 -1.59", "W 1.91 -2.98 0.01", "Se 3.49 -3.95 1.69", "Se -3.46 -3.92 1.70", "W -3.53 -0.11 0.00", "Se -2.08 -1.18 1.77", "Se -2.08 -1.18 -1.76"]}, "run_times": ["relaxation with r²SCAN+rVV10 in our DFT code (3 atoms): 8 s on 8 vCPUs (AMD EPYC).", "starting structures, relaxed by the learned potential PET-MAD-S 1.6 (80 atoms): 45 s on 4 vCPUs (AMD EPYC).", "r²SCAN+rVV10 relaxations in our DFT code, with searches for lower electronic states, 30 runs (80 to 81 atoms): 159 to 1,409 s each on 16 vCPUs (AMD EPYC, Intel Xeon).", "a search for resting places and paths, by the learned potential PET-MAD-S 1.6 (81 atoms): 714 s on 8 vCPUs (AMD EPYC).", "r²SCAN+rVV10 climbing elastic band in our DFT code, with a search for lower electronic states at its top (81 atoms): 3,008 s on 16 vCPUs (Intel Xeon).", "single points in our DFT code, with searches for lower electronic states, by r²SCAN+rVV10, rev-vdW-DF2, RPBE, 5 runs (1 to 81 atoms): 65 to 4,150 s each on 16 vCPUs (AMD EPYC, Intel Xeon).", "HSE06+rVV10 single point in our DFT code, started from r²SCAN+rVV10's, with searches for lower electronic states, 3 runs (81 atoms): 46 to 60 s each on one H100.", "single points in our DFT code, with searches for lower electronic states, by r²SCAN+rVV10 (80 atoms): 168 s on 16 vCPUs (AMD EPYC).", "HSE06+rVV10 single point in our DFT code, started from r²SCAN+rVV10's, with searches for lower electronic states, 2 runs (1 to 80 atoms): 26 to 51 s each on one H200.", "r²SCAN+rVV10 relaxation of the solid metal in our DFT code (1 atoms): 25 s on 8 vCPUs (Intel Xeon)."]}